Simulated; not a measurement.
{"material": "Au(111) on OsB₂(210) (ruthenium diboride structure)", "family": "metal films on borides", "design": {"metal": "Au(111)", "substrate": "OsB2(210)"}, "interface": "Au(111) on OsB₂(210) (ruthenium diboride structure)", "metal_structure": "fcc", "model": "A clean film on a clean face, at 0 K. It is strained to a common cell with at least six of its atoms to a layer, and never to a smaller one or a multiple of that, even where the two lattices match, so it usually meets the face at many different sites. The work of adhesion is the work to part them, or twice the metal's surface energy if that is less. The contact angle follows from it by the Young–Dupré equation.", "method": "r²SCAN+rVV10 with PAW at 450 eV, in the DFT code. The learned potential PET-MAD searched for the face's reconstruction and the film's placing, and DFT relaxed the lowest that it found, with the ceramic's lower half held and the film's outer layers rigid. There is no dipole correction. Each material's crystal and surface energy, and an insulator's band edges, were calculated once beforehand, and aren't among this design's timed runs.", "check_against_measurements": {"summary": "The work of adhesion was compared with published wetting, mostly read at second hand (Samsonov 1973, Passerone 2006 and 2007, and others). Nearly all is of liquid drops, whose works were divided by 0.78, the median ratio of the liquids' measured tensions to the calculated surface energies. On 18 pairs, changes were 1.21 J/m² off, against 1.36 for predicting none. All 18 were calculated to wet fully, though 13 were measured at over 90°, perhaps on oxidised faces. Each value is then twice the metal's surface energy, whatever the substrate. With one disputed pair, Cu on TiB₂, the method is no better than predicting no change. The height is unchecked. Those pairs are all on TiB₂, ZrB₂ and HfB₂, so the other borides are unchecked, as are films of Sb, Bi and compounds.", "properties": {"work of adhesion": {"bar": "missed, with an error in a change of 1.21 J/m² where at most 0.45 was allowed, and 55% of signs right where 80% were needed", "least_change_taken_as_resolved": "1.3 J/m²"}}}, "known_limit": "The work to part is the strained film's, while the metal's surface energy is the unstrained one. The contact angle, the cap on the work of adhesion and any interface energy therefore mix the two, and may be biased where the strain changes the film's area by over 5%, as it does in this cell. The size of that bias wasn't calculated.", "caution": "Some of these results are doubtful; see the notes after them.", "work_of_adhesion_J_per_m2": 2.37, "work_to_part_J_per_m2": 2.37, "work_to_part_before_sides_relax_J_per_m2": 3.25, "work_to_part_by_PET_MAD_J_per_m2": 1.53, "given_back_as_sides_relax_J_per_m2": {"film": 0.77, "ceramic": 0.11}, "contact_angle_degrees": 21, "metal_surface_energy_J_per_m2": 1.22, "ceramic_surface_energy_mean_of_both_faces_J_per_m2": 2.79, "first_layer_above_highest_ceramic_atom_angstrom": 1.61, "first_layer_to_nearest_ceramic_atom": {"Au–B": {"least_angstrom": 2.17, "mean_angstrom": 2.68, "film_atoms": 12, "film_atoms_near_the_least": 6, "near_means_within_angstrom": 0.35}, "Au–Os": {"least_angstrom": 2.68, "mean_angstrom": 3.07, "film_atoms": 12, "film_atoms_near_the_least": 8, "near_means_within_angstrom": 0.35}}, "in_the_top_angstrom_of_a_cell_of_the_bare_face": "3 B and 2 Os", "area_angstrom2": 79.6, "film_principal_strains": [-0.0264, -0.0638], "angle_as_laid_between_film_shortest_in_plane_bond_and_face_shortest_repeat_degrees": 0.0, "k_mesh": [3, 3, 1], "crystals": ["OsB₂ is indexed in Pmmn, with a = 2.871 Å, b = 4.674 Å, c = 4.071 Å, as DFT relaxed it. It started from the Crystallography Open Database's entry 1510804, which PET-MAD relaxed first."], "structure_relaxed_by_PET_MAD": {"cell_angstrom": [[0.0, 8.143, 0.0], [-9.779, 0.0, 0.0], [0.0, 0.0, 28.635]], "elements": ["B", "B", "Os", "Os", "B", "B", "B", "B", "Os", "Os", "B", "B", "B", "B", "Os", "Os", "B", "B", "B", "B", "Os", "Os", "B", "B", "B", "B", "Os", "Os", "B", "B", "B", "B", "Os", "Os", "B", "B", "B", "B", "Os", "Os", "B", "B", "B", "B", "Os", "Os", "B", "B", "B", "B", "Os", "Os", "B", "B", "B", "B", "Os", "Os", "B", "B", "B", "B", "Os", "Os", "B", "B", "B", "B", "Os", "Os", "B", "B", "Au", "Au", "Au", "Au", "Au", "Au", "Au", "Au", "Au", "Au", "Au", "Au", "Au", "Au", "Au", "Au", "Au", "Au", "Au", "Au", "Au", "Au", "Au", "Au", "Au", "Au", "Au", "Au", "Au", "Au", "Au", "Au", "Au", "Au", "Au", "Au", "Au", "Au", "Au", "Au", "Au", "Au", "Au", "Au", "Au", "Au", "Au", "Au"], "positions_angstrom": [[-8.04, 1.546, 5.5], [-8.04, 5.618, 5.5], [-8.819, 3.547, 5.911], [-8.819, 7.618, 5.911], [-9.694, 1.563, 5.973], [-9.694, 5.635, 5.973], [-5.363, 2.614, 6.166], [-5.363, 6.686, 6.166], [-6.279, 0.652, 6.41], [-6.279, 4.723, 6.41], [-7.074, 2.638, 6.522], [-7.074, 6.71, 6.522], [-2.782, 1.532, 6.831], [-2.782, 5.604, 6.831], [-3.68, 3.487, 7.118], [-3.68, 7.558, 7.118], [-4.489, 1.491, 7.223], [-4.489, 5.562, 7.223], [-0.12, 2.639, 7.437], [-0.12, 6.71, 7.437], [-1.039, 0.646, 7.566], [-1.039, 4.717, 7.566], [-1.864, 2.638, 7.938], [-1.864, 6.709, 7.938], [-7.213, 1.48, 8.157], [-7.213, 5.552, 8.157], [-8.068, 3.457, 8.539], [-8.068, 7.528, 8.539], [-8.97, 1.489, 8.666], [-8.97, 5.56, 8.666], [-4.57, 2.6, 8.838], [-4.57, 6.672, 8.838], [-5.438, 0.633, 9.104], [-5.438, 4.704, 9.104], [-6.306, 2.6, 9.371], [-6.306, 6.672, 9.371], [-1.915, 1.471, 9.524], [-1.915, 5.542, 9.524], [-2.762, 3.435, 9.816], [-2.765, 7.509, 9.807], [-3.648, 1.472, 10.051], [-3.644, 5.539, 10.049], [-9.011, 2.578, 10.248], [-9.012, 6.651, 10.243], [-0.132, 0.612, 10.462], [-0.138, 4.685, 10.421], [-0.984, 2.583, 10.768], [-0.986, 6.649, 10.76], [-6.347, 1.444, 10.942], [-6.342, 5.517, 10.947], [-7.205, 3.42, 11.224], [-7.201, 7.492, 11.256], [-8.098, 1.434, 11.497], [-8.094, 5.513, 11.46], [-3.673, 2.577, 11.664], [-3.663, 6.651, 11.63], [-4.525, 0.59, 11.788], [-4.507, 4.664, 11.809], [-5.412, 2.57, 12.041], [-5.402, 6.644, 12.041], [-1.028, 1.448, 12.367], [-1.05, 5.516, 12.339], [-1.885, 3.435, 12.52], [-1.877, 7.504, 12.507], [-2.794, 1.448, 12.774], [-2.8, 5.519, 12.787], [-8.244, 2.584, 12.953], [-8.258, 6.627, 12.949], [-9.05, 0.568, 13.172], [-9.075, 4.631, 13.088], [-0.134, 2.569, 13.563], [-0.153, 6.609, 13.548], [-7.131, 9.597, 15.617], [-10.028, 9.85, 15.565], [-3.772, 8.739, 14.506], [-4.768, 11.003, 15.924], [-6.385, 11.594, 13.816], [-9.396, 12.727, 15.78], [-2.202, 11.765, 15.317], [-4.09, 13.648, 14.591], [-6.639, 5.179, 15.886], [-8.567, 7.301, 15.867], [-1.498, 7.015, 15.263], [-6.348, 7.375, 13.908], [-5.314, 7.528, 16.642], [-7.779, 8.677, 18.283], [-0.63, 7.379, 18.159], [-2.838, 8.828, 17.153], [-5.262, 9.79, 18.37], [-7.746, 11.39, 17.829], [-0.513, 10.092, 18.279], [-2.977, 11.444, 18.131], [-5.315, 12.923, 18.336], [-7.842, 5.968, 18.329], [-0.613, 12.817, 18.316], [-3.03, 6.026, 17.378], [-4.509, 5.933, 20.768], [-6.954, 7.29, 20.768], [0.38, 5.933, 20.768], [-2.064, 7.29, 20.768], [-4.509, 8.647, 20.768], [-6.954, 10.004, 20.768], [0.38, 8.647, 20.768], [-2.064, 10.004, 20.768], [-4.509, 11.362, 20.768], [-6.954, 12.719, 20.768], [0.38, 11.362, 20.768], [-2.064, 12.719, 20.768], [-6.139, 8.647, 23.135], [-8.583, 10.004, 23.135], [-1.249, 8.647, 23.135], [-3.694, 10.004, 23.135], [-6.139, 11.362, 23.135], [-8.583, 12.719, 23.135], [-1.249, 11.362, 23.135], [-3.694, 12.719, 23.135], [-6.139, 5.933, 23.135], [-8.583, 7.29, 23.135], [-1.249, 5.933, 23.135], [-3.694, 7.29, 23.135]]}, "structure_relaxed_by_DFT": {"cell_angstrom": [[0.0, 8.143, 0.0], [-9.779, 0.0, 0.0], [0.0, 0.0, 28.635]], "elements": ["B", "B", "Os", "Os", "B", "B", "B", "B", "Os", "Os", "B", "B", "B", "B", "Os", "Os", "B", "B", "B", "B", "Os", "Os", "B", "B", "B", "B", "Os", "Os", "B", "B", "B", "B", "Os", "Os", "B", "B", "B", "B", "Os", "Os", "B", "B", "B", "B", "Os", "Os", "B", "B", "B", "B", "Os", "Os", "B", "B", "B", "B", "Os", "Os", "B", "B", "B", "B", "Os", "Os", "B", "B", "B", "B", "Os", "Os", "B", "B", "Au", "Au", "Au", "Au", "Au", "Au", "Au", "Au", "Au", "Au", "Au", "Au", "Au", "Au", "Au", "Au", "Au", "Au", "Au", "Au", "Au", "Au", "Au", "Au", "Au", "Au", "Au", "Au", "Au", "Au", "Au", "Au", "Au", "Au", "Au", "Au", "Au", "Au", "Au", "Au", "Au", "Au", "Au", "Au", "Au", "Au", "Au", "Au"], "positions_angstrom": [[-8.04, 1.546, 5.5], [-8.04, 5.618, 5.5], [-8.819, 3.547, 5.911], [-8.819, 7.618, 5.911], [-9.694, 1.563, 5.973], [-9.694, 5.635, 5.973], [-5.363, 2.614, 6.166], [-5.363, 6.686, 6.166], [-6.279, 0.652, 6.41], [-6.279, 4.723, 6.41], [-7.074, 2.638, 6.522], [-7.074, 6.71, 6.522], [-2.782, 1.532, 6.831], [-2.782, 5.604, 6.831], [-3.68, 3.487, 7.118], [-3.68, 7.558, 7.118], [-4.489, 1.491, 7.223], [-4.489, 5.562, 7.223], [-0.12, 2.639, 7.437], [-0.12, 6.71, 7.437], [-1.039, 0.646, 7.566], [-1.039, 4.717, 7.566], [-1.864, 2.638, 7.938], [-1.864, 6.709, 7.938], [-7.213, 1.48, 8.157], [-7.213, 5.552, 8.157], [-8.068, 3.457, 8.539], [-8.068, 7.528, 8.539], [-8.97, 1.489, 8.666], [-8.97, 5.56, 8.666], [-4.57, 2.6, 8.838], [-4.57, 6.672, 8.838], [-5.438, 0.633, 9.104], [-5.438, 4.704, 9.104], [-6.306, 2.6, 9.371], [-6.306, 6.672, 9.371], [-1.915, 1.471, 9.524], [-1.915, 5.542, 9.524], [-2.762, 3.445, 9.823], [-2.767, 7.519, 9.806], [-3.645, 1.48, 10.049], [-3.644, 5.548, 10.045], [-9.028, 2.572, 10.224], [-9.022, 6.648, 10.224], [-0.149, 0.608, 10.421], [-0.153, 4.682, 10.388], [-0.991, 2.587, 10.759], [-0.992, 6.654, 10.745], [-6.352, 1.449, 10.936], [-6.347, 5.523, 10.936], [-7.232, 3.425, 11.213], [-7.212, 7.498, 11.248], [-8.095, 1.437, 11.463], [-8.095, 5.52, 11.445], [-3.701, 2.586, 11.668], [-3.691, 6.66, 11.622], [-4.534, 0.599, 11.785], [-4.509, 4.671, 11.8], [-5.424, 2.555, 12.068], [-5.413, 6.626, 12.082], [-1.082, 1.448, 12.354], [-1.088, 5.515, 12.328], [-1.907, 3.439, 12.522], [-1.898, 7.506, 12.494], [-2.82, 1.476, 12.796], [-2.822, 5.544, 12.79], [-8.238, 2.525, 12.974], [-8.257, 6.586, 12.978], [-9.092, 0.555, 13.085], [-9.113, 4.615, 13.032], [-0.145, 2.535, 13.518], [-0.158, 6.58, 13.518], [-7.074, 9.589, 15.563], [-9.97, 9.802, 15.526], [-3.857, 8.773, 14.506], [-4.794, 11.1, 15.871], [-6.405, 11.611, 13.782], [-9.416, 12.72, 15.692], [-2.187, 11.656, 15.31], [-4.055, 13.625, 14.607], [-6.684, 5.209, 15.796], [-8.606, 7.311, 15.732], [-1.563, 7.022, 15.224], [-6.364, 7.351, 13.917], [-5.304, 7.48, 16.601], [-7.814, 8.672, 18.154], [-0.644, 7.368, 18.015], [-2.863, 8.822, 17.101], [-5.31, 9.786, 18.224], [-7.786, 11.388, 17.696], [-0.527, 10.086, 18.183], [-2.993, 11.431, 18.043], [-5.351, 12.913, 18.204], [-7.866, 5.969, 18.201], [-0.613, 12.807, 18.191], [-3.034, 6.02, 17.372], [-4.495, 5.945, 20.566], [-6.939, 7.302, 20.566], [0.395, 5.945, 20.566], [-2.05, 7.302, 20.566], [-4.495, 8.659, 20.566], [-6.939, 10.016, 20.566], [0.395, 8.659, 20.566], [-2.05, 10.016, 20.566], [-4.495, 11.373, 20.566], [-6.939, 12.73, 20.566], [0.395, 11.373, 20.566], [-2.05, 12.73, 20.566], [-6.124, 8.659, 22.933], [-8.569, 10.016, 22.933], [-1.235, 8.659, 22.933], [-3.68, 10.016, 22.933], [-6.124, 11.373, 22.933], [-8.569, 12.73, 22.933], [-1.235, 11.373, 22.933], [-3.68, 12.73, 22.933], [-6.124, 5.945, 22.933], [-8.569, 7.302, 22.933], [-1.235, 5.945, 22.933], [-3.68, 7.302, 22.933]]}, "notes_on_the_results": {"warnings": ["The first layer's atoms have moved sideways against one another by 1.0 Å in rms, so that layer has turned or rearranged under the rest of the film, and the results are for that structure. In PET-MAD this placing takes 1.53 J/m² to part, against a median of 1.50 for all 16.", "The first layer has been pulled out of shape. For 1 of its 12 Au, the nearest atom of the film's other layers is 4.16 Å away, against 2.85 Å as it was laid. Parting the film just behind that layer wasn't calculated.", "Relaxed from where they part, the two sides would give 2.78 J/m². The work to part is less, since a side lies lower when it's relaxed as it was first made.", "In every placing that PET-MAD tried, some atom left its layer, so this interface is not abrupt."]}, "run_times": ["search of a film's placings with PET-MAD (120 atoms): 205 s on 16 vCPUs (AMD EPYC).", "r²SCAN+rVV10 relaxation of a slab, 6 runs (48 to 120 atoms): 75 to 1,041 s each on 16 vCPUs (AMD EPYC, Intel Xeon)."]}